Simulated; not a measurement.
{"formula": "Hf3GeB", "space_group": "Cmcm", "property": "optical response and colour of a metal", "method": {"name": "r²SCAN", "program": "dft", "known_error": "In our tests on 21 metals, its reflectance near 633 nm missed the measured one by 4 percentage points in the median, but by 19 to 28 in copper, TiN and AuAl₂, and in an earlier test by 38 in VN."}, "notes": ["The spectrum is that of independent particles, without local fields or spin–orbit coupling. The free electrons' damping isn't calculated, but taken as 0.1 eV. The transitions between bands are smeared by 0.1 eV, and their lifetimes, which would smooth peaks and dips, are left out.", "A reflectance is a flat surface's at normal incidence, and the colour is that of its mirror reflection in daylight. They and ε are means over polarisations. The film is free-standing and has that mean ε, and the sunlight is AM1.5G. The sphere is far smaller than the wavelength, and a value for a range is a mean over photon energy.", "The lowest plasmon is taken as the first energy at which ε₁ rises through zero with an ε₂ under 2, or under 5 if that zero is sharp. The strongest peak of energy loss can lie far higher. Over 8 eV ε₁ often grazes zero, so the plasmon can be many eV wide, and another zero could have counted. Its energy hasn't been tested against measurement."], "structure": {"cell": {"a": 3.581, "b": 10.889, "c": 8.954}, "sites": [["Hf", "4c", 0, 0.0565, 0.25], ["Hf", "8f", 0, 0.3643, 0.0501], ["Ge", "4c", 0, 0.7545, 0.25], ["B", "4a", 0, 0, 0]], "relaxed_in": "r²SCAN", "starting_structure": "a calculated one from the Open Quantum Materials Database"}, "values": {"unscreened_plasma_energy_of_free_electrons_eV": 3.36, "least_unscreened_plasma_energy_over_polarisations_eV": 2.64, "polarisation_of_plasmon_and_onset": "along a", "lowest_plasmon_eV": 18.35, "interband_onset_eV": null, "reflectance_percent": {"450 nm": 39, "550 nm": 49, "633 nm": 50, "650 nm": 49}, "permittivity_at_633_nm": {"ε1": 3.5, "ε2": 19}, "interband_ε2": {"0.5 eV": 45, "0.75 eV": 31, "1 eV": 24, "1.25 eV": 21, "1.5 eV": 21, "2 eV": 18, "3 eV": 11, "5 eV": 9.4}, "colour_CIELAB": {"L*": 75, "a*": 0, "b*": 10, "C*": 10}, "sunlight_absorbed_by_an_opaque_piece_percent": 49, "daylight_through_a_10_nm_film_percent": 29, "width_of_hyperbolic_range_eV": 0.0, "absorption_of_a_small_sphere_in_water_um2_per_um3": {"400 to 700 nm": 16, "700 to 1350 nm": 6.2}, "mean_interband_ε2_from_800_to_2500_nm": 27}, "ground_state": {"method": "r²SCAN", "program": "dft", "energy_above_hull_meV_per_atom": 69, "magnetic_order": "none"}, "notes_on_the_results": {"notes": ["The free electrons' plasma energy is 3.36 eV (4.4 along a, 2.7 along b and 2.6 along c). The plasmon is given for light polarised along a, where the crystal conducts best. That polarisation's ε₁ first rises through zero at 1.27 eV, but with an ε₂ of 12 that is too damped to count as a plasmon. The lowest zero that is sharp, or has little loss, is the plasmon at 18.35 eV.", "For light polarised along a, the ε₂ of the transitions between bands is already over 1 at 0.3 eV, the lowest energy that is looked at, so no onset is given. A clear window, in which it stays under 1 just above the plasmon, is looked for only where the plasmon lies under 5 eV.", "At 633 nm, by axis, ε is 8.2 + 14i along a, 1.4 + 21i along b and 0.86 + 20i along c. Depending on the polarisation, it reflects 42% along a, 54% along b and 53% along c, a contrast of 11 points by the unrounded values.", "The absorption of a small sphere of it in water has no strong, clear peak between 0.5 and 5 eV, but rises to 44 μm² per μm³ by 5 eV. The sphere's plasmon needs ε₁ near −3.5 and a small ε₂.", "From 6.28 eV to 7.36 eV, ε₁ is negative for one polarisation and positive for another, and that is the widest of several such stretches. But to count as hyperbolic it has to be larger in size than ε₂ in both, and no such range is 0.05 eV wide. Within that stretch it comes nearest at 7.08 eV, where ε is −1.8 + 9.6i along a, −1.3 + 7.8i along b and 0.95 + 8.4i along c."]}, "run_times": {"this_property": ["r²SCAN single point with independent-particle optics (10 atoms, 384 k-points, 180 bands, k·p interpolation between the k-points): 5.4 min on 4 vCPUs (Intel Xeon)."]}}